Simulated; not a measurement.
{"formula": "C6H15SSb", "space_group": "P31c", "property": "electric field gradients and quadrupole couplings", "method": {"name": "r²SCAN+rVV10", "program": "dft", "known_error": "In our tests on 74 crystals, 83 quadrupole couplings of various elements lay typically 10% from the measured ones, and within 25% four times in five, though small ones can be far off."}, "notes": ["The gradients are for atoms at rest. Vzz is the tensor's principal value of largest size. A coupling is the size of eQVzz/h, for the isotope's tabulated quadrupole moment Q (Stone, IAEA, INDC(NDS)-0833, 2021). A site's number counts its element's sites in the structure's order.", "Spin–orbit coupling is left out, which can move the gradients at and beside Sb. In our tests it moved some heavy elements' by next to nothing, and Bi's in Bi₂Se₃ by over half.", "Our tests had no ²H. Where water or a CH₃, NH₃ or NH₄ group turns, a measured coupling is an average, and can be far smaller.", "The remaining notes are on the crystal's structure and ground state.", "In a crystal of molecules, the gap in r²SCAN+rVV10 was typically 35 to 45% narrower than by G₀W₀ in our tests."], "values": {"sites": {"C1": {"Vzz_1e21_V_per_m2": 0.94, "asymmetry": 0.3}, "C2": {"Vzz_1e21_V_per_m2": 1.42, "asymmetry": 0.5}, "Sb": {"Vzz_1e21_V_per_m2": 7.23, "asymmetry": 0.0, "Vzz_axis": "along c (towards a neighbouring S)", "isotope": "121Sb", "quadrupole_coupling_size_MHz": 95.0, "highest_NQR_line_MHz": 28.5}, "H1": {"Vzz_1e21_V_per_m2": 2.73, "asymmetry": 0.03, "isotope": "2H", "quadrupole_coupling_size_MHz": 0.188, "highest_NQR_line_MHz": 0.143}, "H2": {"Vzz_1e21_V_per_m2": 2.66, "asymmetry": 0.03, "isotope": "2H", "quadrupole_coupling_size_MHz": 0.184, "highest_NQR_line_MHz": 0.139}, "H3": {"Vzz_1e21_V_per_m2": 2.82, "asymmetry": 0.03, "isotope": "2H", "quadrupole_coupling_size_MHz": 0.195, "highest_NQR_line_MHz": 0.148}, "H4": {"Vzz_1e21_V_per_m2": 2.79, "asymmetry": 0.03, "isotope": "2H", "quadrupole_coupling_size_MHz": 0.193, "highest_NQR_line_MHz": 0.146}, "H5": {"Vzz_1e21_V_per_m2": 2.72, "asymmetry": 0.02, "isotope": "2H", "quadrupole_coupling_size_MHz": 0.188, "highest_NQR_line_MHz": 0.142}, "S": {"Vzz_1e21_V_per_m2": 20.3, "asymmetry": 0.0, "isotope": "33S", "quadrupole_coupling_size_MHz": 34.0, "highest_NQR_line_MHz": 17.0}}}, "structure": {"cell": {"a": 9.147, "c": 6.18}, "sites": [["C", "6c", 0.1257, 0.2844, 0], ["C", "6c", 0.1502, 0.7252, 0.1199], ["Sb", "2b", "1/3", "2/3", -0.0043], ["H", "6c", 0.0111, 0.2924, 0.0208], ["H", "6c", 0.0271, 0.6103, 0.1032], ["H", "6c", 0.0618, 0.9002, 0.0607], ["H", "6c", 0.1377, 0.8487, 0.827], ["H", "6c", 0.1787, 0.7496, 0.2922], ["S", "2b", "1/3", "2/3", 0.6259]], "relaxed_in": "r²SCAN+rVV10", "starting_structure": "a measured one from the Crystallography Open Database"}, "ground_state": {"method": "r²SCAN+rVV10", "program": "dft", "energy_above_hull_meV_per_atom": 109, "magnetic_order": "none"}, "notes_on_the_results": {"notes": ["By Löwdin's projections, Sb's p orbital along the axis of Vzz holds 0.76 electrons, and the two across it 0.81 each on average. These counts move charge from anions to cations, so they compare only between sites with like neighbours, and to about 0.03 electron. In our tests an imbalance of under 0.2 electron followed the gradient poorly."]}, "run_times": {"this_property": ["r²SCAN+rVV10 single point with electric field gradients (46 atoms, 96 k-points): 14 s on 16 vCPUs (AMD EPYC).", "r²SCAN+rVV10 single point (46 atoms, 96 k-points): 15 s on 16 vCPUs (AMD EPYC).", "Together these used 7.7 vCPU-minutes."]}}